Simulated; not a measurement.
{"formula": "CsLuHgTe3", "space_group": "Cmcm", "property": "electric field gradients and quadrupole couplings", "method": {"name": "r²SCAN+rVV10", "program": "dft", "known_error": "These runs use's own PAW data, which differ from the ground state's."}, "notes": ["The gradients are for atoms at rest. Vzz is the tensor's principal value of largest size. A coupling is the size of eQVzz/h, for the isotope's tabulated quadrupole moment Q (Stone, IAEA, INDC(NDS)-0833, 2021). A site's number counts its element's sites in the structure's order.", "Spin–orbit coupling is left out, which can move the gradients at and beside Lu, Hg and Te. In our tests it moved some heavy elements' by next to nothing, and Bi's in Bi₂Se₃ by over half.", "We haven't compared a gradient at Hg with measurement, so the known error doesn't cover it.", "The remaining notes are on the crystal's structure and ground state.", "The gap in r²SCAN+rVV10 is typically 20 to 30% too narrow, by our tests.", "With spin–orbit coupling a gap in r²SCAN+rVV10 is usually too narrow, so it needn't be nearer the real one than the gap without."], "values": {"sites": {"Cs": {"Vzz_1e21_V_per_m2": 4.15, "asymmetry": 0.04, "isotope": "133Cs", "quadrupole_coupling_size_MHz": 0.344, "highest_NQR_line_MHz": 0.074}, "Lu": {"Vzz_1e21_V_per_m2": 10.3, "asymmetry": 0.24, "isotope": "175Lu", "quadrupole_coupling_size_MHz": 867, "highest_NQR_line_MHz": 185}, "Hg": {"Vzz_1e21_V_per_m2": -13.0, "asymmetry": 0.67, "Vzz_axis": "along c", "isotope": "201Hg", "quadrupole_coupling_size_MHz": 121, "highest_NQR_line_MHz": 65.1}, "Te1": {"Vzz_1e21_V_per_m2": -14.9, "asymmetry": 0.73}, "Te2": {"Vzz_1e21_V_per_m2": 34.2, "asymmetry": 0.13}}}, "structure": {"cell": {"a": 4.421, "b": 16.711, "c": 11.642}, "sites": [["Cs", "4c", 0, 0.249, 0.25], ["Lu", "4a", 0, 0, 0], ["Hg", "4c", 0, 0.5473, 0.25], ["Te", "4c", 0, 0.9369, 0.25], ["Te", "8f", 0, 0.376, 0.5387]], "relaxed_in": "r²SCAN+rVV10", "starting_structure": "a calculated one, made by putting other elements into a structure from the Materials Project or the Crystallography Open Database and relaxing it with the learned potential PET-OMat"}, "ground_state": {"method": "r²SCAN+rVV10", "program": "dft", "energy_above_hull_meV_per_atom": 0, "magnetic_order": "none"}, "run_times": {"this_property": ["r²SCAN+rVV10 single point with electric field gradients (12 atoms, 120 k-points): 22 s on 4 vCPUs (Intel Xeon)."]}}